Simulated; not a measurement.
{"formula": "La2Ni2In", "space_group": "Pbam", "property": "surface energy and work function", "of": {"face": "(1 0 0)", "termination": "La, with Ni at 0.41 Å beneath it as cut"}, "method": {"name": "r²SCAN on a slab", "program": "dft", "known_error": "In our r²SCAN tests, work functions were 0.2 eV too low on average and up to 0.7 (37 faces of 16 crystals), and five elements' mean surface energies within 21% of measurement; compounds' are untested."}, "notes": ["The slab has no spin, so any moment that Ni would take up at the face is left out.", "The surface stress is rough: in our test on one face of a metal, it went from 0.8 to 1.9 N/m with the mesh and the thickness.", "The cut parts a slightly buckled plane of atoms, and a face that ends in the whole plane can have very different values.", "The cut breaks 20.0 La–In (3.38 to 3.48 Å), 6.7 La–La (3.95 to 3.98 Å), 6.7 La–Ni (2.93 Å) and 6.7 Ni–In (2.95 to 3.03 Å) bonds per nm², for the two new faces together.", "The slab is bare and stoichiometric. A learned potential (PET-OMat) chose its cut and starting positions, from which r²SCAN relaxed it, with its middle held. A reconstruction may have been missed, and no other thickness was tried."], "values": {"surface_energy_J_per_m2": 1.08, "work_function_eV": 2.81, "tensile_surface_stress_averaged_over_directions_N_per_m": 0.7, "outer_atoms_move_out_from_slab_middle_A": {"La": -0.16}}, "structure": {"cell": {"a": 7.619, "b": 15.439, "c": 3.889}, "sites": [["La", "4g", 0.1099, 0.2162, 0], ["La", "4g", 0.2445, 0.9641, 0], ["Ni", "4h", 0.0551, 0.0744, 0.5], ["Ni", "4h", 0.1912, 0.8185, 0.5], ["In", "4h", 0.0737, 0.6284, 0.5]], "relaxed_in": "r²SCAN", "starting_structure": "a calculated one from the Materials Project", "slab": {"atoms": 40, "thickness_A": 15.2, "surface_cell": {"a": 3.89, "b": 15.44, "gamma": 90.0}}}, "ground_state": {"method": "r²SCAN", "program": "dft", "energy_above_hull_meV_per_atom": 0, "magnetic_order": "none"}, "run_times": {"this_property": ["The learned potential PET-OMat, first guess at the structure, which DFT may not use (20 atoms): 9 s on 4 vCPUs (AMD EPYC).", "The learned potential PET-OMat, screening and relaxations of candidate slabs, 4 runs (at most 112 atoms): from 29 s (1 face) to 3.2 min (15 faces) on 16 vCPUs, summing to 6.3 min.", "r²SCAN relaxation in a fixed cell, 4 runs (cell with vacuum): from 34 s (20 atoms, 50 k-points, 7 steps) to 2.9 min (40 atoms, 30 k-points, 6 steps) on 16 vCPUs, summing to 5.7 min.", "r²SCAN single point, 5 runs: from 38 s (20 atoms, 112 k-points, cell with vacuum) to 89 s (40 atoms, 56 k-points, cell with vacuum) on 16 vCPUs, summing to 5.5 min.", "r²SCAN single point, 2 runs (20 atoms): 3.5 min (560 k-points) and 3.8 min (504 k-points) on 4 vCPUs (Intel Xeon 6975P-C).", "Together these used 5.2 vCPU-hours.", "These runs were for 4 cuts of its faces together."]}}